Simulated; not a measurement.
{"formula": "Lu4O4Se3", "space_group": "Amm2", "property": "Bader charges", "method": {"name": "r²SCAN, with Bader's analysis of the density", "program": "our DFT code", "known_error": "In our tests on over 100 crystals, our DFT code's and VASP's mean charges of an element differed by 0.01 e in the median, and by about 0.3 e at most, in perchlorates, where our DFT code's match a calculation with all the electrons."}, "notes": ["Sites are numbered by element in the order of the structure's list, and are given only where an element's atoms differ by 0.05 e or more.", "A Bader charge is not an oxidation state: in a salt it's usually smaller, and in an alloy it also counts how the atoms share the space.", "Our own script averages the atoms' charges, and gives any maximum of the density on a bond between two like atoms of a non-metal or metalloid to those atoms.", "The remaining notes are on the crystal's structure and ground state.", "The gap in r²SCAN is typically 20 to 30% too narrow, by our tests."], "structure": {"cell": {"a": 8.221, "b": 3.746, "c": 12.145}, "sites": [["Lu", "2a", 0, 0, 0], ["Lu", "2b", 0.5, 0, 0.0145], ["Lu", "4c", 0.2387, 0, 0.6742], ["O", "2a", 0, 0, 0.5879], ["O", "2b", 0.5, 0, 0.6118], ["O", "4c", 0.2454, 0, 0.0788], ["Se", "2a", 0, 0, 0.3121], ["Se", "4c", 0.3513, 0, 0.3478]], "relaxed_in": "r²SCAN", "starting_structure": "a calculated one from the Alexandria database"}, "values": {"mean_charges_e": {"Lu": 2.13, "O": -1.42, "Se": -0.94}, "charges_of_unlike_sites_e": {"Se1": -1.21, "Se2": -0.8}, "mean_basin_volumes_Å3": {"Lu": 12.8, "O": 13.2, "Se": 27.7}}, "ground_state": {"method": "r²SCAN", "program": "our DFT code", "energy_above_hull_meV_per_atom": 27, "magnetic_order": "none"}, "run_times": {"this_property": ["Our DFT code, r²SCAN single point with Bader charges (11 atoms, 240 k-points): 1.7 min on 4 vCPUs (Intel Xeon)."]}}